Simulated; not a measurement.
{"formula": "CaLaGa2", "space_group": "P4/mmm", "property": "orbital make-up of the electronic states", "method": {"name": "r²SCAN, with Löwdin's projections of the states", "program": "our DFT code", "known_error": "In our tests on 61 crystals, our DFT code and VASP agreed within 0.05 eV on a centre and 1 point on a share nine times in ten, but another choice of orbitals often changes a share by 10 to 60% of itself, and typically moves a centre by 0.1 eV, or by 0.3 for an early metal's d and 0.7 for a metal's p."}, "notes": ["Our DFT code projects the states on free atoms' orbitals, made orthogonal by Löwdin's method, and our own script averages over energy, so counts and shares are approximate.", "A shell's centre is the mean energy of the middle 80% of its filled states, over all its element's atoms, and its marks are the means around their 10% and 90% points. Its count includes its share of the bonds, so a formally empty shell has one too.", "Energies are from the Fermi level, and states are counted down to −12 eV, or −17 for La 5d, Ga 4s and Ga 4p. A shell may have gaps between its marks, so its centre is a mean and needn't be a level. Weight in a distant band can pull a mark far out, and the centre too.", "Densities of states are of both spins, and are converged to about 5%, except beside narrow peaks and in dips. Those at the Fermi level are averaged over about 0.1 eV, so beside a steep edge they take in its tail.", "The rest of the states lies in shells that aren't named, such as most elements' outer s, or in no orbital, as between the atoms. Most metals' empty p shells aren't projected on, so their neighbours' counts and shares take in part of that weight.", "The empty d shell of Ca is projected on for the shares, and not for the counts.", "The d shells of Ca and La are wide enough to take in part of the neighbours' states, so their weight in the filled states and at the Fermi level can be too high.", "The f shell of La is empty in the free atom, so its count is mixed in from other states, and its weight in the filled states and at the Fermi level depends much on the projection."], "caution": "The crystal's structure or ground state is in some doubt; see the notes after the results.", "values": {"filled_shells": {"La 5d": {"electrons_per_atom": 2.2, "centre_eV": -1.96, "lower_mark_eV": -5.9, "upper_mark_eV": -0.2}, "La 4f": {"electrons_per_atom": 0.2, "centre_eV": -1.03, "lower_mark_eV": -3.7, "upper_mark_eV": -0.2}, "Ga 4s": {"electrons_per_atom": 1.4, "centre_eV": -5.89, "lower_mark_eV": -6.9, "upper_mark_eV": -3.7}, "Ga 4p": {"electrons_per_atom": 2.3, "centre_eV": -1.46, "lower_mark_eV": -3.8, "upper_mark_eV": -0.4}}, "states_at_the_fermi_level_per_eV_per_atom": 0.6, "mean_states_per_eV_per_atom_in_ranges_from_the_fermi_level": {"−1.5 to 0 eV": 0.67, "−0.3 to 0 eV": 0.7, "0 to 0.3 eV": 0.59, "0 to 1.5 eV": 0.68}, "shares_at_the_fermi_level_percent": {"Ga 4p": 40, "La 5d": 33, "Ca 3d": 14, "La 4f": 5, "Ga 4s": 4, "the rest": 4}, "states_at_the_fermi_level_per_eV_per_atom_of_its_element": {"Ca 3d": 0.34, "La 5d": 0.79, "La 4f": 0.12, "Ga 4s": 0.042, "Ga 4p": 0.48}}, "structure": {"cell": {"a": 3.689, "c": 7.512}, "sites": [["Ca", "1a", 0, 0, 0], ["La", "1b", 0, 0, 0.5], ["Ga", "2h", 0.5, 0.5, 0.2358]], "relaxed_in": "r²SCAN", "starting_structure": "a calculated one from the Alexandria database"}, "ground_state": {"method": "r²SCAN", "program": "our DFT code", "energy_above_hull_meV_per_atom": 95, "magnetic_order": "none"}, "notes_on_the_results": {"notes": ["Within 1.5 eV of the Fermi level the density of states, per eV and atom and averaged over about 0.1 eV, is highest (1.41) at the upper end of that range. Within 1.5 eV of the Fermi level it is lowest (0.32) at +0.70 eV.", "The remaining notes are on the crystal's structure and ground state.", "Another structure of this formula, one from OQMD in space group Amm2, lies 73 meV per atom below the crystal."]}, "run_times": {"this_property": ["Our DFT code, r²SCAN single point with density of states, 2 runs (4 atoms, 500 k-points, 2,916-point k-mesh for the density of states): 28 s each on 4 vCPUs (Intel Xeon).", "Of these, the runs added for the analysis of the shells (methods run: r²SCAN) used 1.9 vCPU-minutes.", "Of these, the runs added for the analysis of the Fermi level (methods run: r²SCAN) used 1.9 vCPU-minutes.", "A calculation may also rest on runs that weren't added for it."]}}